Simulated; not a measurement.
{"property": "core-level binding energies and their shifts (XPS)", "surface": "bare Ir(111)", "species": "pyridine (pyridine), adsorbed whole. 5 of its C are each bonded to 1 Ir of the surface; its N is bonded to 1 Ir of the surface.", "structure_from": "r²SCAN+rVV10 in our DFT code relaxed it, after a search with a learned potential. It's the lowest structure found in which the adsorbate stays whole, and its reactions, which may lead lower, weren't searched for. In that functional it lies at -2.22 eV from the clean slab and the free adsorbate.", "series": ["Core levels after adsorption of aromatic rings on bare Ir(111), changing the ring", "Core levels after adsorption of pyridine on the close-packed faces of bare metals, changing the metal"], "slab": "The slab was cut from the bulk crystal, with 4 atomic layers. The lowest 2 are held at the bulk's places. Here its cell has 64 Ir, 5 C, N and 5 H in all, on 1.02 nm², which makes 0.98 of the added species per nm².", "definition": "A binding energy is the energy that takes one electron out of that atom's core shell, with the other electrons relaxed and the nuclei held, as in the main line of an X-ray photoelectron spectrum (XPS). It counts from the Fermi level. For a shift from a gas, the clean face's work function is added. A shift is this line less the other, so that a positive one is a higher binding energy. Its initial-state part is the change in the depth of the shell's Kohn–Sham level without a hole, and its final-state part is the rest, which is negative where the hole is better screened. Satellites, multiplets and vibrations are left out.", "method": "Plane-wave PAW DFT in VASP 6.6.1, in r²SCAN, RPBE and PBEsol, all on that one structure, with a cutoff of 450 eV, real-space projectors, Gaussian smearing of 0.15 eV, a shifted 3×3 mesh, and the Coulomb kernel cut off across the vacuum. The PAW files are Ir, C, N_GW and H. Each energy is the difference of two self-consistent total energies, with and without the hole (ΔSCF). The hole is spherical and has no spin, and the rest of the core is frozen. The runs have no spin. The electron goes to the Fermi level. Our own classical correction, for a charge and its mirror image with the calculated dipole, takes out the repulsion of the hole's periodic images. Charges are Bader's, from critic2, and count the hole's own. They're only a rough guide to a shift, since a hole makes its atom's basin swell, and the border between two atoms of one element moves easily. So a species' gain of Bader electrons overstates what the hole draws from the slab, most of all where its atom is bonded to the surface. A bond here is a distance within about 0.4 Å of the sum of two covalent radii.", "scale": "The calculation gives only differences, so each functional is made to match one measured line of each element, which no shift depends on: N 1s at 405.52 eV in NH3 gas (as given by Jana and Herbert, 2023); C 1s at 290.84 eV in CH4 gas (as given by Wang and Chong, 2025); Ir 4f7/2 at 60.8 eV from the Fermi level in iridium (as given by the X-Ray Data Booklet).", "known_errors": "Our lab check was on faces of metals, clean and with atoms or small molecules. r²SCAN missed 19 measured shifts of the substrate's own top atoms by 0.07 eV on average, or 20% of their mean size (RPBE by 0.06 eV and PBEsol by 0.06 eV), and by 0.1 at most, and had the right sign in 15 of the 15 of 0.2 eV or more. It missed 34 binding energies by 0.20 eV on average, or 0.05% (RPBE by 0.26 eV and PBEsol by 0.27 eV), and by 0.7 at most. In a change of those from one species or surface to another it missed by 0.29 eV, or 23% of the changes' mean size. That met our own marks. It had no case like this one, with such a species on this sort of substrate, so these values' errors may be larger. On the molecules by which we chose the PAW files, r²SCAN's shifts differed on average from those of all-electron PySCF, whose whole core relaxes, by 0.04 eV for N (1%; 8 molecules; 0.02 eV in the final-state part alone) and 0.05 eV for C (1%; 10 molecules; 0.03 eV in the final-state part alone). No all-electron calculation has tested the frozen core of Ir. In tests on Al, Cu or Ru, a line moved by 0.02 eV on average and 0.07 at most with the holes twice as far apart, at the same coverage (6 holes, in PBEsol); by 0.01 eV on average and 0.02 at most with a finer k-mesh (6 holes, in PBEsol); by 0.04 eV on average and 0.14 at most with a cutoff of 600 eV and exact projectors (6 holes, in r²SCAN). At the top of a tall species the holes' distance moved one by 0.11 eV. No thicker slab of a metal was tested. No shift of a surface species from a free molecule was checked against measurements, and such a one also has the error of the face's vacuum level. The lines are for this coverage, and include the field of the species in the other cells. In three PBEsol tests outside metals, a quarter of the coverage moved a line by 0.14 to 0.37 eV, or 14 to 27% of the species' change to the vacuum level. A line also depends on its structure: bonds 0.02 Å shorter moved one molecule's Hf 4f by 0.22 eV.", "substrate": {"about": "Its own lines are of a hole in a supercell of 64 atoms of the bulk crystal, at the slab's calculated lattice. The scales' crystals have lattices of their own, so even a pure metal's line can differ a little from the one that sets its scale.", "binding_energy_eV": {"Ir 4f7/2": {"r²SCAN": 60.81, "RPBE": 60.81, "PBEsol": 60.81}}, "clean_face's_work_function_eV": {"r²SCAN": 5.56, "RPBE": 5.35, "PBEsol": 5.64}, "work_function_with_the_species_in_r²SCAN_eV": 4.63}, "lines": [{"line": "N 1s", "atom": "N1", "which_is": "N in pyridine, bonded to 2 C, and to Ir of the surface", "atoms_like_it_with_itself": 1, "bond_lengths_ang": {"C": [1.4, 1.4], "surface Ir": [2.14]}, "height_over_the_clean_face's_outermost_heavy_atom_ang": 2.1, "binding_energy_eV": {"r²SCAN": 397.71, "RPBE": 397.77, "PBEsol": 397.91}, "shifts": [{"from": "free pyridine's N bonded to 2 C", "eV": {"r²SCAN": -1.31, "RPBE": -1.36, "PBEsol": -1.13}, "initial-state_part_in_r²SCAN_eV": 2.16, "final-state_part_in_r²SCAN_eV": -3.47}], "in_r²SCAN": {"bader_charge_without_and_with_the_hole_e": [-1.12, -1.16], "species'_gain_of_bader_electrons_with_the_hole": 0.83, "correction_for_the_hole's_images_already_included_eV": 0.0}}, {"line": "C 1s", "atom": "C2", "which_is": "C in pyridine, bonded to H and 2 C, and to Ir of the surface", "atoms_like_it_with_itself": 3, "bond_lengths_ang": {"H": [1.09], "C": [1.43, 1.47], "surface Ir": [2.19]}, "height_over_the_clean_face's_outermost_heavy_atom_ang": 2.2, "binding_energy_eV": {"r²SCAN": 284.22, "RPBE": 284.26, "PBEsol": 284.35}, "shifts": [{"from": "free pyridine's C bonded to H and 2 C (the one at 290.70 eV in r²SCAN, 1.39 and 1.39 Å from its heavy neighbours)", "eV": {"RPBE": -1.0, "PBEsol": -0.81}, "initial-state_part_in_r²SCAN_eV": 2.03, "final-state_part_in_r²SCAN_eV": -2.95}], "in_r²SCAN": {"bader_charge_without_and_with_the_hole_e": [-0.09, -1.17], "species'_gain_of_bader_electrons_with_the_hole": 0.86, "range_of_the_like_atoms'_initial-state_shifts_from_this_one_eV": [-0.21, 0.0], "correction_for_the_hole's_images_already_included_eV": -0.01}}, {"line": "C 1s", "atom": "C3", "which_is": "C in pyridine, bonded to H, N and C, and to Ir of the surface", "atoms_like_it_with_itself": 2, "bond_lengths_ang": {"H": [1.09], "N": [1.4], "C": [1.43], "surface Ir": [2.2]}, "height_over_the_clean_face's_outermost_heavy_atom_ang": 2.1, "binding_energy_eV": {"r²SCAN": 284.85, "RPBE": 284.86, "PBEsol": 284.94}, "shifts": [{"from": "free pyridine's C bonded to H, N and C", "eV": {"r²SCAN": -0.93, "RPBE": -1.0, "PBEsol": -0.81}, "initial-state_part_in_r²SCAN_eV": 2.04, "final-state_part_in_r²SCAN_eV": -2.97}], "in_r²SCAN": {"bader_charge_without_and_with_the_hole_e": [0.33, -0.78], "species'_gain_of_bader_electrons_with_the_hole": 0.86, "correction_for_the_hole's_images_already_included_eV": 0.0}}, {"line": "Ir 4f7/2", "atom": "Ir4", "which_is": "surface Ir bonded to 9 Ir, and to 2 C of the species", "atoms_like_it_with_itself": 2, "bond_lengths_ang": {"Ir": "2.66 to 2.89", "species C": [2.18, 2.2]}, "height_over_the_clean_face's_outermost_heavy_atom_ang": 0.1, "binding_energy_eV": {"r²SCAN": 60.61, "RPBE": 60.62, "PBEsol": 60.62}, "shifts": [{"from": "the substrate's own line", "eV": {"r²SCAN": -0.2, "RPBE": -0.19, "PBEsol": -0.19}, "initial-state_part_in_r²SCAN_eV": -0.38, "final-state_part_in_r²SCAN_eV": 0.18}], "in_r²SCAN": {"bader_charge_without_and_with_the_hole_e": [0.04, -0.11], "correction_for_the_hole's_images_already_included_eV": 0.0}}, {"line": "Ir 4f7/2", "atom": "Ir5", "which_is": "surface Ir bonded to 9 Ir, and to N of the species", "atoms_like_it_with_itself": 1, "bond_lengths_ang": {"Ir": "2.71 to 2.78", "species N": [2.14]}, "height_over_the_clean_face's_outermost_heavy_atom_ang": 0.1, "binding_energy_eV": {"r²SCAN": 60.5, "RPBE": 60.51, "PBEsol": 60.52}, "shifts": [{"from": "the substrate's own line", "eV": {"r²SCAN": -0.31, "RPBE": -0.3, "PBEsol": -0.28}, "initial-state_part_in_r²SCAN_eV": -0.36, "final-state_part_in_r²SCAN_eV": 0.05}], "in_r²SCAN": {"bader_charge_without_and_with_the_hole_e": [0.14, -0.02], "correction_for_the_hole's_images_already_included_eV": 0.0}}, {"line": "Ir 4f7/2", "atom": "Ir6", "which_is": "surface Ir bonded to 9 Ir, and to C of the species", "atoms_like_it_with_itself": 1, "bond_lengths_ang": {"Ir": "2.70 to 2.77", "species C": [2.17]}, "height_over_the_clean_face's_outermost_heavy_atom_ang": 0.1, "binding_energy_eV": {"r²SCAN": 60.41, "RPBE": 60.43, "PBEsol": 60.44}, "shifts": [{"from": "the substrate's own line", "eV": {"r²SCAN": -0.4, "RPBE": -0.38, "PBEsol": -0.37}, "initial-state_part_in_r²SCAN_eV": -0.49, "final-state_part_in_r²SCAN_eV": 0.09}], "in_r²SCAN": {"bader_charge_without_and_with_the_hole_e": [0.04, -0.12], "correction_for_the_hole's_images_already_included_eV": 0.0}}], "agreement_of_the_functionals": {"shifts_whose_sign_they_agree_on": 6, "shifts_whose_sign_they_disagree_on": 0, "their_mean_span": "0.11 eV, or 17% of the shifts' mean size"}, "clean_face's_top_atoms'_binding_energies_in_r²SCAN_eV": ["Ir bonded to 9 Ir, 0.0 Å deep: 60.34", "Ir bonded to 12 Ir, 2.2 Å deep: 60.96"], "structure": {"about": "In Å, with z along the outward normal. The atoms with lines are numbered, and the rest of the species and the slab's nearest atoms follow.", "cell_ang": [[10.844, 0.0, 0.0], [-5.422, 9.391, 0.0], [0.0, 0.0, 20.0]], "atoms": ["N1 0.00 0.00 0.00", "C2 1.22 2.19 0.08", "C3 -1.17 0.76 0.05", "Ir4 -1.44 1.54 -1.99", "Ir5 0.00 -0.83 -1.98", "Ir6 0.01 3.86 -1.96", "C 0.00 3.02 0.04", "C -1.22 2.19 0.08", "C 1.17 0.76 0.05", "H 0.00 3.88 0.71", "H -2.13 2.65 0.46", "H -2.05 0.20 0.35", "H 2.05 0.20 0.36", "H 2.13 2.65 0.46", "Ir 1.45 1.53 -1.99", "Ir -4.10 1.52 -2.11", "Ir -2.70 2.29 -4.26", "Ir -2.75 3.90 -2.11", "Ir 1.35 6.21 -2.10", "Ir 1.36 -3.17 -2.10", "Ir -1.34 6.21 -2.09", "Ir -1.35 -3.17 -2.10", "Ir 0.01 -2.36 -4.24", "Ir -2.75 -0.86 -2.11", "Ir 2.75 3.90 -2.11", "Ir -1.34 -0.04 -4.25", "Ir 1.35 -0.04 -4.25", "Ir 0.01 2.29 -4.23", "Ir 2.76 -0.87 -2.11", "Ir -1.34 4.63 -4.26", "Ir 1.35 4.63 -4.26", "Ir -6.74 1.52 -2.11"]}, "run_times": ["the ground state of a slab in VASP, in PBEsol and then RPBE and then r²SCAN (75 atoms): 2,504 s on 16 vCPUs (Intel Xeon).", "a core hole of a slab in VASP, in PBEsol and then RPBE and then r²SCAN, 6 runs (75 atoms): 1,485 to 2,913 s each on 16 vCPUs (AMD EPYC, Intel Xeon)."]}